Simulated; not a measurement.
{"material": "amorphous Al₆₂.₅Cu₂₅Fe₁₂.₅", "nominal_atomic_percent": {"Al": 62.5, "Cu": 25.0, "Fe": 12.5}, "how_its_cells_were_made": "The learned potential PET-OMat-S 1.0 cooled 6 melts of about 101 atoms (starting temperature 1500 to 1700 K) at 17 to 51 K/ps, with its pressure corrected to DFT's, to 45% of their starting temperature, and then to 300 K in a few ps. VASP, in r²SCAN at one k-point, with collinear spin from a ferromagnetic start, then relaxed each glass's atoms and volume at 0 K. So fast a quench leaves more disorder than a real glass has, and the composition may really crystallise or unmix.", "cell": "Number 2 of 6. One cell's values scatter about the glass's.", "atoms_in_the_cell": {"Al": 63, "Cu": 25, "Fe": 12}, "structure": {"method": "A learned potential's quench, relaxed in r²SCAN by VASP.", "cubic_cell_side_angstrom": 11.186, "positions_angstrom": {"Al": [[5.28, 7.74, 3.39], [1.98, 3.79, 7.61], [2.28, 6.61, 3.6], [8.7, 10.42, 8.48], [9.83, 10.12, 3.89], [0.48, 10.1, 2.03], [8.09, 6.59, 7.17], [9.43, 1.13, 10.22], [0.44, 2.81, 10.64], [9.91, 0.76, 6.17], [9.24, 2.84, 1.15], [6.6, 8.92, 7.07], [10.73, 2.72, 7.89], [6.32, 5.26, 3.94], [5.55, 0.72, 4.57], [4.81, 1.68, 2.12], [0.53, 2.06, 2.17], [9.72, 2.21, 3.85], [3.85, 2.22, 6.17], [1.45, 5.19, 0.87], [7.84, 7.26, 2.93], [4.58, 6.95, 5.95], [3.79, 5.67, 8.43], [2.39, 8.4, 5.58], [3.99, 2.15, 8.73], [2.88, 10.95, 4.75], [9.27, 0.2, 1.54], [0.56, 3.47, 5.19], [1.46, 7.56, 7.99], [7.14, 2.5, 2.85], [6.45, 0.6, 9.15], [10.22, 9.82, 10.76], [6.7, 8.68, 1.01], [1.43, 1.14, 6.69], [8.34, 6.55, 0.41], [2.44, 6.93, 10.35], [7.89, 8.07, 9.51], [4.67, 10.99, 7.21], [7.26, 0.22, 6.54], [4.36, 4.54, 2.43], [4.0, 8.46, 8.27], [9.09, 3.79, 9.76], [0.87, 0.24, 9.11], [9.52, 7.69, 5.03], [7.08, 5.51, 9.34], [2.83, 2.31, 3.79], [8.92, 5.05, 4.87], [7.49, 2.77, 5.5], [6.46, 3.08, 9.32], [7.18, 9.53, 4.3], [10.49, 6.65, 2.31], [2.73, 1.24, 10.91], [6.58, 4.17, 0.52], [5.29, 10.97, 0.22], [10.79, 5.58, 7.13], [5.33, 7.2, 10.37], [10.13, 8.23, 8.05], [10.84, 7.24, 10.69], [5.91, 4.57, 6.81], [3.81, 7.23, 1.41], [3.46, 4.6, 5.0], [2.85, 9.8, 0.58], [0.2, 9.76, 6.03]], "Cu": [[4.67, 10.33, 2.63], [1.35, 7.82, 1.28], [8.22, 4.86, 2.28], [0.6, 0.81, 4.37], [0.46, 8.34, 3.78], [2.05, 5.97, 6.3], [1.26, 9.11, 9.95], [8.45, 1.83, 8.04], [4.17, 5.17, 0.06], [0.09, 5.9, 4.64], [1.72, 4.35, 3.17], [2.82, 8.93, 3.06], [8.1, 0.58, 4.28], [6.94, 10.97, 2.18], [2.44, 0.44, 2.25], [8.62, 4.16, 7.29], [2.69, 3.07, 1.29], [2.21, 10.04, 7.48], [10.21, 4.94, 0.39], [4.74, 9.43, 5.13], [0.42, 4.95, 9.46], [4.74, 2.65, 11.08], [3.6, 10.68, 9.47], [2.67, 3.89, 9.97], [10.49, 4.26, 2.84]], "Fe": [[6.93, 7.33, 5.22], [5.22, 3.13, 4.42], [5.93, 2.07, 7.22], [9.37, 6.13, 9.19], [7.74, 10.43, 10.82], [6.04, 6.3, 1.48], [5.94, 9.46, 9.48], [8.93, 9.68, 6.19], [9.44, 8.8, 1.74], [0.49, 0.55, 0.25], [7.16, 1.66, 0.34], [5.79, 6.85, 7.96]]}}, "density": {"method": "The volume that VASP's r²SCAN gave after the learned potential's quench.", "known_error": "Against 31 measured amorphous metals it was 3% high on average, and its root-mean-square error in a change was 9%.", "g_per_cm3": 4.7}}